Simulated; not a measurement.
{"formula": "WBr2Cl2", "space_group": "C2/m", "property": "a calculation that gave no result", "of": {"calculation": "magnetocrystalline anisotropy", "settings": {"functional": "r2SCAN", "self-consistent": false}}, "method": {"name": "magnetocrystalline anisotropy, for the crystal as relaxed in r²SCAN+U+rVV10 (U = 3 eV on W)", "program": "dft"}, "notes": ["The remaining notes are on the crystal's structure and ground state.", "The magnetic orders were compared without spin–orbit coupling, which is strong on W, and can change which is lowest.", "r²SCAN+U+rVV10 can choose the wrong magnetic order, or give one to a crystal that really has none.", "With a U, an order of the d orbitals can distort a crystal far more than it really does."], "caution": "The crystal's structure or ground state is in some doubt; see the notes after the results.", "structure": {"cell": {"a": 8.933, "b": 8.111, "c": 3.71, "beta": 91.45}, "sites": [["W", "2a", 0, 0, 0], ["Br", "4i", 0.2046, 0, 0.5044], ["Cl", "4g", 0, 0.2858, 0]], "relaxed_in": "r²SCAN+U+rVV10 (U = 3 eV on W)", "starting_structure": "a calculated one, made by putting other elements into a structure from the Materials Project or the Crystallography Open Database and relaxing it with the learned potential PET-OMat"}, "ground_state": {"method": "r²SCAN+U+rVV10", "program": "dft", "energy_above_hull_meV_per_atom": 23, "magnetic_order": "antiferromagnetic"}, "notes_on_the_results": {"notes": ["The anisotropy is not settled, since second variation couldn't be solved, and self-consistent runs alone aren't made for an order of so low a symmetry. The finest k-mesh has 60 points, with a smearing of 0.05 eV.", "The remaining notes are on the crystal's structure and ground state.", "The crystal's relaxation began in space group Immm with 10 atoms in the primitive cell, and didn't keep that symmetry.", "A U works against bonds between atoms of Mo or W, and favours moments in their place. In this crystal, atoms of Mo or W have moments, and their polyhedra share edges or faces. Not all such neighbours really bond. But if these do, their moments, their couplings and the gap may be false, and a form with shorter bonds may be more stable.", "The gap in r²SCAN+U+rVV10 may be too narrow, but a U on Mo or W can also open a gap in a crystal that is really a metal."]}, "run_times": {"this_calculation": ["r²SCAN single point with force-theorem magnetic anisotropy, stopped by an error (10 atoms, 36 k-points, spin-polarised): 59 s on 16 vCPUs (Intel Xeon).", "r²SCAN single point, 2 runs (10 atoms, spin-polarised): 1.9 min (36 k-points) and 2.3 min (60 k-points) on 4 vCPUs (Intel Xeon).", "pymatgen, Ewald sums of magnetic dipoles: 1 s on 4 vCPUs (AMD EPYC).", "Together these used 33 vCPU-minutes."]}}